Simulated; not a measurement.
{"formula": "USiO4", "space_group": "I4_1/amd", "property": "lattice thermal conductivity", "of": {"temperature_K": 300}, "method": {"name": "harmonic phonons by finite displacements in r²SCAN+U", "program": "The DFT code for the forces and phonopy 4.13 for the interpolation, with our own scripts for the force constants and sums"}, "notes": ["Its magnetic state has less symmetry than its space group, as has any distortion that comes with it, which can split modes, and where it makes two kinds of one named point, the softer is listed.", "Wavevectors q are in the reciprocal axes of the conventional cell.", "The vibrations are calculated without spin–orbit coupling, which can shift them with such heavy atoms.", "The remaining notes are on the crystal's structure and ground state.", "The ground state's moments on uranium are the spins alone, without the orbital moments that spin–orbit coupling brings. The real moments on uranium, and their order, may be quite different, or they may vanish.", "In our tests on UO₂, CeO₂ and CeF₃, the gap in r²SCAN+U was about 1 to 3 eV too narrow (against the measured gaps in Chen and Kaltsoyannis, J. Phys. Chem. C 126, 11426, 2022; Lukens et al., Chemical Science, 2023; and Itoh et al., Journal of Luminescence, 2009).", "With spin–orbit coupling a gap in r²SCAN+U is usually too narrow, so it needn't be nearer the real one than the gap without.", "r²SCAN+U can choose the wrong magnetic order, or give one to a crystal that really has none."], "caution": "Some of these results are doubtful; see the notes after them.", "values": {"conductivity_W_per_m_K": null}, "structure": {"origin_choice": 2, "cell": {"a": 6.989, "c": 6.286}, "sites": [["U", "4a", 0, 0.75, 0.125], ["Si", "4b", 0, 0.25, 0.375], ["O", "16h", 0, 0.0698, 0.209]], "relaxed_in": "r²SCAN+U (U = 1 eV on uranium)", "starting_structure": "a measured one from the Crystallography Open Database"}, "ground_state": {"method": "r²SCAN+U", "program": "dft", "energy_above_hull_meV_per_atom": 0, "magnetic_order": "antiferromagnetic"}, "notes_on_the_results": {"notes": ["No conductivity was calculated, since the Boltzmann equation needs every phonon to be real.", "Harmonic force constants are symmetric, but those from this crystal's frozen waves depart from that by up to 0.47 eV/Å², where under 0.01 is usual. So the waves' forces are unsound, perhaps because the electrons didn't keep one state as the atoms moved, and they don't show whether the crystal would distort. None of the spectrum's numbers counts as a value.", "There are imaginary modes at 2 of the 5 wavevectors that were calculated. The lowest calculated mode is 157i cm⁻¹ at the zone-boundary point q = (0, 0, 1). It has 67% of its kinetic energy on O, 19% on U and 14% on Si, and moves the atoms mostly perpendicular to c. O moves furthest.", "Its d or f orbitals are ordered, and how its modes split depends on which of their states the search found."], "on_the_method": {"known_error": "This calculation's forces are unsound, so the errors that the method had in our tests don't apply to it."}}, "run_times": {"this_property": ["r²SCAN+U single point, 92 runs (spin-polarised): from 82 s (12 atoms, 6×6×6 k-mesh) to 17 min (24 atoms, 108 k-points) on 16 vCPUs (AMD EPYC), summing to 12 h.", "PBEsol+U single point, 4 runs (12 atoms, spin-polarised): from 15 s (32 k-points, light settings) to 39 s (4×4×4 k-mesh) on 4 vCPUs (AMD EPYC), summing to 1.7 min.", "PBEsol+U single point (12 atoms, 4×4×4 k-mesh, spin-polarised): 42 s on 16 vCPUs (AMD EPYC).", "PBEsol+U search for the lowest filling of the orbitals, 2 runs (12 atoms, spin-polarised, light settings): 11 s (16 k-points) and 80 s (3×3×3 k-mesh) on 4 vCPUs (AMD EPYC).", "PBEsol+U relaxation, 2 runs (12 atoms, spin-polarised): 61 s (256 k-points, 2 steps) and 81 s (4×4×4 k-mesh, 11 steps) on 16 vCPUs (AMD EPYC).", "PBEsol+U single point with band energies, 4 runs (12 atoms, 256 k-points, spin-polarised): from 31 s (bands at 51 k-points) to 41 s (bands at 88 k-points) on 16 vCPUs (AMD EPYC), summing to 2.5 min.", "PBEsol+U DFPT permittivity and Born charges with their ground state (12 atoms, 4×4×4 k-mesh, spin-polarised): 2.5 min on 16 vCPUs (AMD EPYC).", "phonopy, phonon spectrum and thermal properties from given force constants (12 atoms): 7 s on 4 vCPUs (Intel Xeon).", "phonopy, phonon density of states from given force constants (12 atoms): 3 s on 4 vCPUs (Intel Xeon).", "Together these used 196 vCPU-hours."]}}